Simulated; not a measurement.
{"formula": "BiAl2Se4", "space_group": "P4/nnc", "property": "spin–orbit splittings at the band edges", "method": {"name": "r²SCAN with spin–orbit coupling", "program": "dft", "known_error": "In our tests on 11 semiconductors with no atom heavier than tellurium, r²SCAN's split-off energies were typically 5% under the measured ones (in Carrier and Wei, arXiv:cond-mat/0403409), while its gaps are usually too narrow, and its spin splittings have had only one test against measurement (Sakano et al., arXiv:1205.3005)."}, "notes": ["The bands, and so the gap, were made self-consistent with spin–orbit coupling, with no atom moved.", "The crystal has an inversion, which with time reversal keeps every level twofold, so no band's spins are split.", "Coordinates of k are in the reciprocal axes of the conventional cell.", "The remaining notes are on the crystal's structure and ground state.", "Without spin–orbit coupling, the gap in r²SCAN+rVV10 of a compound of Pb, Bi or Po can be far wider than the real one, as it is in PbTe and Bi₂Te₃.", "With spin–orbit coupling a gap in r²SCAN+rVV10 is usually too narrow, so it needn't be nearer the real one than the gap without."], "caution": "The crystal's structure or ground state is in some doubt; see the notes after the results.", "values": {"r²SCAN_gap_without_the_coupling_eV": 2.69, "r²SCAN_gap_with_the_coupling_eV": 1.8, "valence_top_at": "near k = (0.5, 0.5, 0.17)", "conduction_bottom_at": "near k = (0.17, 0.12, 0)", "valence_spin_splitting_meV": 0, "valence_spin_splitting_coefficient_α_eV_Å": 0, "conduction_spin_splitting_meV": 0, "conduction_spin_splitting_coefficient_α_eV_Å": 0}, "structure": {"origin_choice": 2, "cell": {"a": 7.793, "c": 12.445}, "sites": [["Bi", "4e", 0.25, 0.25, 0.1235], ["Al", "4c", 0.25, 0.75, 0.75], ["Al", "4d", 0.25, 0.75, 0], ["Se", "16k", 0.0785, 0.5893, 0.1253]], "relaxed_in": "r²SCAN+rVV10", "starting_structure": "a calculated one from the Materials Project"}, "ground_state": {"method": "r²SCAN+rVV10", "program": "dft", "energy_above_hull_meV_per_atom": 0, "magnetic_order": "none"}, "notes_on_the_results": {"notes": ["Without the coupling, neither edge is a threefold level that lies clear of the other bands, so no split-off energy is given.", "The remaining notes are on the crystal's structure and ground state.", "The ground state's band edges weren't searched for again with spin–orbit coupling, so its gap with that may be too wide."]}, "run_times": {"this_property": ["r²SCAN single point (28 atoms, 18 k-points): 23 s on 4 vCPUs (AMD EPYC).", "r²SCAN single point (28 atoms, 75 k-points): 14 s on 16 vCPUs (AMD EPYC).", "r²SCAN single point with band energies, 6 runs (28 atoms, 18 k-points): from 11 s (bands at 8 k-points) to 19 s (bands at 30 k-points) on 16 vCPUs (AMD EPYC), summing to 1.7 min.", "r²SCAN+SOC single point with band energies (28 atoms, 18 k-points, with a search for the band edges over many further k-points): 48 s on 16 vCPUs (AMD EPYC).", "Together these used 45 vCPU-minutes."]}}